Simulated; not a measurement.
{"formula": "NiPu2O8", "space_group": "C2/m", "property": "electric field gradients and quadrupole couplings", "method": {"name": "r²SCAN+U (U = 2.4 eV on Ni and 1 eV on Pu)", "program": "our DFT code", "known_error": "In our tests on 74 crystals, none a known magnet or with a U, 83 quadrupole couplings lay typically 10% from the measured ones, but small ones can be far off, and in four salts with nearly degenerate d orbitals Fe's Mössbauer splittings were mostly 1.6 to 3 times too large."}, "notes": ["The gradients are for atoms at rest. Vzz is the tensor's principal value of largest size. A coupling is the size of eQVzz/h, for the isotope's tabulated quadrupole moment Q (Stone, IAEA, INDC(NDS)-0833, 2021). A site's number counts its element's sites in the structure's order.", "Spin–orbit coupling is left out, which can move the gradients at and beside Pu. In our tests it moved some heavy elements' by next to nothing, and Bi's in Bi₂Se₃ by over half.", "The gradient at Ni is less sure than the known error says. In our repeats of gradients over 0.3 × 10²¹ V/m² that passed our other checks, our DFT code's and VASP's sizes differed by over a quarter at 17 of 48 sites of Ni and 12 of 44 of Ir, against 4% of all others.", "The gradients are those of the magnetic state, whose order, uneven filling of the orbitals or slight distortion can give a site a gradient or an asymmetry that the structure's symmetry forbids. Where it makes a site's atoms differ, the largest is given. An NQR line leaves out the hyperfine field of that order, which would split it.", "The remaining notes are on the crystal's structure and ground state.", "In our tests on oxides, the gap in r²SCAN with a U missed measured ones by 0.5 eV on average, and was about as often too wide as too narrow.", "With spin–orbit coupling a gap in r²SCAN+U is usually too narrow, so it needn't be nearer the real one than the gap without.", "r²SCAN+U can choose the wrong magnetic order, or give one to a crystal that really has none."], "caution": "The crystal's structure or ground state is in some doubt; see the notes after the results.", "values": {"sites": {"Ni": {"Vzz_1e21_V_per_m2": -4.29, "asymmetry": 0.1, "isotope": "61Ni", "quadrupole_coupling_size_MHz": 16.8, "highest_NQR_line_MHz": 8.41}, "Pu": {"Vzz_1e21_V_per_m2": null}, "O1": {"Vzz_1e21_V_per_m2": 7.67, "asymmetry": 0.39, "Vzz_axis": "at 14° to its shortest bond (to Pu)", "isotope": "17O", "quadrupole_coupling_size_MHz": 4.75, "highest_NQR_line_MHz": 1.38}, "O2": {"Vzz_1e21_V_per_m2": -7.12, "asymmetry": 0.53, "Vzz_axis": "along b", "isotope": "17O", "quadrupole_coupling_size_MHz": 4.4, "highest_NQR_line_MHz": 1.26}, "O3": {"Vzz_1e21_V_per_m2": 6.65, "asymmetry": 0.57, "Vzz_axis": "at 14° to its shortest bond (to Pu)", "isotope": "17O", "quadrupole_coupling_size_MHz": 4.11, "highest_NQR_line_MHz": 1.17}}}, "structure": {"cell": {"a": 8.962, "b": 6.442, "c": 4.828, "beta": 101.09}, "sites": [["Ni", "2a", 0, 0, 0], ["Pu", "4i", 0.3478, 0, 0.7319], ["O", "4i", 0.1427, 0, 0.7373], ["O", "4i", 0.435, 0, 0.2263], ["O", "8j", 0.1447, 0.213, 0.2431]], "relaxed_in": "r²SCAN+U (U = 2.4 eV on Ni and 1 eV on Pu)", "starting_structure": "a calculated one from the Alexandria database"}, "ground_state": {"method": "r²SCAN+U", "program": "our DFT code", "energy_above_hull_meV_per_atom": 256, "magnetic_order": "antiferromagnetic", "kind_of_order_is_decided_in_this_method": false}, "notes_on_the_results": {"notes": ["In 10²¹ V/m², Vzz comes out as +19.5 (asymmetry 0.79) at Pu. That isn't given as a value, since the f shell may be partly filled, and this calculation can't be relied on for which of its orbitals are filled.", "By Löwdin's projections, O1's p orbital along the axis of Vzz holds 1.43 electrons, and the two across it 1.58 each on average; O2's p orbital along the axis of Vzz holds 1.64 electrons, and the two across it 1.48 each on average; O3's p orbital along the axis of Vzz holds 1.44 electrons, and the two across it 1.58 each on average. These counts move charge from anions to cations, so they compare only between sites with like neighbours, and to about 0.03 electron. In our tests an imbalance of under 0.2 electron followed the gradient poorly.", "The remaining notes are on the crystal's structure and ground state.", "The ground state's moments on plutonium are the spins alone, without the orbital moments that spin–orbit coupling brings. The real moments on plutonium, and their order, may be quite different, or they may vanish.", "The magnetic order is undecided, since the lowest states are too close to rank with confidence.", "The gap depends on the order: in r²SCAN+U and on the same k-points, another state, with a net moment of 4.0 μB per formula unit, has a gap that is 0.25 eV narrower.", "The electrons with a U may settle in several states, and this is the lowest that a search found in this cell."]}, "run_times": {"this_property": ["Our DFT code, r²SCAN+U single point with electric field gradients (22 atoms, 162 k-points, spin-polarised): 36 s on 16 vCPUs (AMD EPYC).", "Our DFT code, r²SCAN+U single point (22 atoms, 162 k-points, spin-polarised): 29 s on 16 vCPUs (AMD EPYC).", "Together these used 17 vCPU-minutes."]}}